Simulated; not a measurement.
{"formula": "Zn4MnOS4", "space_group": "Cm", "property": "effective masses", "method": {"name": "r²SCAN without spin–orbit coupling or phonons, as the bare bands' conductivity masses, averaged over each edge's carriers at 300 K", "program": "The DFT code and BoltzTraP2 26.3.1", "known_error": "We have no test on magnets, whose masses depend strongly on the functional."}, "notes": ["A carrier's mass is the harmonic mean over directions.", "The distance to the next band is the least at one k-point, among the states within 0.1 eV of the edge.", "The masses are averaged over magnetic domains.", "The moments are held in their order, which a real crystal may have lost at 300 K. Another order, even of nearly the same energy, can halve or double a heavy mass.", "The remaining notes are on the crystal's structure and ground state.", "r²SCAN can choose the wrong magnetic order, or give one to a crystal that really has none."], "caution": "The crystal's structure or ground state is in some doubt; see the notes after the results.", "structure": {"cell": {"a": 12.325, "b": 3.707, "c": 9.156, "beta": 120.44}, "sites": [["Zn", "2a", 0, 0, 0], ["Zn", "2a", 0.1848, 0, 0.752], ["Zn", "2a", 0.372, 0, 0.5915], ["Zn", "2a", 0.6198, 0, 0.4305], ["Mn", "2a", 0.805, 0, 0.1882], ["O", "2a", 0.1954, 0, 0.5416], ["S", "2a", 0.4103, 0, 0.3638], ["S", "2a", 0.6026, 0, 0.1642], ["S", "2a", 0.7879, 0, 0.9163], ["S", "2a", 0.989, 0, 0.7397]], "relaxed_in": "r²SCAN", "starting_structure": "a calculated one, made by putting other elements into a structure from the Materials Project or the Crystallography Open Database and relaxing it with the learned potential PET-OMat"}, "values": {"electron_mass_mₑ": 0.28, "electron_masses_by_direction_mₑ": {"at 15° from the normal to the bc plane": 0.26, "across that direction": 0.29}, "electron_density_of_states_mass_mₑ": 0.26, "effective_density_of_conduction_states_at_300_K_per_cm3": 3.4e+18, "distance_to_the_next_conduction_band_of_its_spin_eV": 1.14, "hole_mass_mₑ": 2.4, "hole_masses_by_direction_mₑ": {"at 2° from a": 1.6, "along b": 2.2, "at 2° from the normal to the ab plane": 5.7}, "hole_density_of_states_mass_mₑ": 5.6, "effective_density_of_valence_states_at_300_K_per_cm3": 3.3e+20, "distance_to_the_next_valence_band_of_its_spin_eV": 0.0}, "ground_state": {"method": "r²SCAN", "program": "dft", "energy_above_hull_meV_per_atom": 91, "magnetic_order": "antiferromagnetic"}, "notes_on_the_results": {"notes": ["The magnetic cell is twice as large as the crystal's primitive cell. That folds the bands, so the next band can be the same one, brought from another wavevector.", "The remaining notes are on the crystal's structure and ground state.", "Without a U, the gap in r²SCAN of a compound with moments on an open d shell can be several times too narrow."]}, "run_times": {"this_property": ["r²SCAN single point with band energies, 6 runs (20 atoms, 120 k-points, spin-polarised): from 42 s (bands at 1 k-point) to 2.5 min (bands at 320 k-points) on 16 vCPUs (AMD EPYC), summing to 9.3 min.", "BoltzTraP2, band interpolation and Boltzmann transport (20 atoms, 8 bands, 622 irreducible k-points): 7 s on 4 vCPUs (Intel Xeon).", "Together these used 2.5 vCPU-hours."]}}